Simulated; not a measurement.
{"material": "amorphous La₂Hf₂O₇", "defect": "interstitial Na", "method": "These results are calculated by density functional theory, in the hybrid HSE06 unless a key names another functional. The film is modelled by 6 periodic cells, with no surface, which were chosen from 8 for a low energy and a wide gap. First the learned potential PET-MAD-S 1.6 quenched them from the melt at about 80 K/ps, with springs to keep hot anions from pairing. r²SCAN then aged each by keeping whichever of over 100 local disturbances lowered it, and r²SCAN+rVV10 relaxed it to zero stress. Plain r²SCAN then relaxed its atoms once more. Each site is a random hollow of a cell. The film only relaxes about the defect, and isn't melted or annealed with it, so an impurity that was there during growth may be bonded otherwise. The search can move the defect by a bond or more, and to another place at each charge. Our plane-wave PAW DFT code relaxed each charge at fixed volume and spin, first in r²SCAN (500 eV) from distorted starts and from the neighbouring charges' structures, and then in HSE06 (450 eV) from the best of those, at Γ. Spin–orbit coupling and zero-point motion are left out. Charged cells have Kumagai and Oba's correction, and vertical levels that of Gake et al., both in our own code, with the film's dielectric constants from perturbation theory in r²SCAN, at Γ in one to three of its cells.", "known_error": "In our tests, mostly on vacancies, H and main-group guests in oxides and nitrides, a site's thermodynamic level in HSE06 moved by 0.05 eV in VASP at the same structures (root mean square), by 0.2 in a cell four times as large, and by 0.2 with 60% more starts, which moved a mean of six sites by 0.1. Most hardly moved, and a few by 1 eV or more. Those starts moved HSE06's vertical levels by 0.4 eV, and formation energies in both HSE06 and r²SCAN by 0.2, apart from two sites in Si₃N₄. Where we compared them, HSE06's gaps of such cells lay from about 1.5 eV under measured ones (SiO₂ and AlN) to about 1 over (Nb₂O₅), so whether a level near an edge is in a real film's gap isn't settled.", "check_against_measurements": "In HSE06, eleven vertical levels in amorphous oxides were 0.9 eV from measured absorption, photoemission and detrapping energies (root mean square), which misses our bar of 0.6, though an absorption also has the attraction that these leave out. The error in a change was 1.2 eV, against 2.1 for predicting none. HSE06's thermodynamic levels in two silicate glasses failed against redox potentials in melts: under 80% of pairs were in order, and changes were worse than predicting none. A melt compensates each charge and these cells don't, and the errors follow the defect's charge, by about 1 eV for each unit.", "definitions": "A level is the Fermi level at which two relaxed charges are equal in energy, whatever barrier lies between them. A vertical level keeps the atoms of its first charge, and has no attraction between electron and hole. Each method's edges are its own highest filled and lowest empty levels of the same cell with nothing added. They can be tail states, and they and the film's own traps can lie on the miscoordinated atoms that a fast quench leaves. U is the level at which a charge gains an electron less that at which it loses one. It is given only at sites where every carrier is on or beside the defect, and the spin on the Na changes in both steps with no bond between anions made or broken, so its mean needn't be the difference of the mean levels. A carrier counts as spread if under about half of it lies in a sphere of 15 atoms' volume. So small a cell can't hold a shallow, hydrogen-like state. A state with no unpaired electron is spin-restricted. Each method has its own state of each charge, which is the lowest that it found, except that one with a spread carrier has to be 0.7 eV lower to count, and one with a carrier trapped elsewhere 0.5 eV. Charges that weren't tried can be lower, as the film itself can trap further carriers. A bond is any contact within 0.45 Å of the covalent radii's sum that no third atom bridges at over 80°. Formation energies have the Fermi level at the method's own valence edge, and exchange atoms with bcc Na. They leave out what the glass itself gained, where undoing the defect shows a gain. If the Na held all the change, its formal valence would be the charge. An atom's spin or share is that in its Voronoi cell.", "charges_tried": ["+1", "0"], "site": "4 of 6", "place_angstrom": [3.96, 6.5, 11.42], "the_host_cells_atoms_by_number_of_bonds_in_r2scan": {"Hf": {"5": 1, "6": 17, "7": 2}, "La": {"6": 4, "7": 8, "8": 8}, "O": {"3": 20, "4": 45, "5": 5}}, "structure_before_relaxing_made_from_the_r2scan_host": {"lattice_angstrom": [[12.115, -0.033, -0.214], [-0.045, 11.335, 0.431], [-0.214, 0.438, 11.78]], "positions_angstrom": {"Hf1": [11.78, 10.47, 8.44], "Hf2": [11.48, 3.93, 7.73], "Hf3": [9.58, 3.86, 5.01], "Hf4": [0.79, 9.04, 11.22], "Hf5": [2.85, 4.09, 6.02], "Hf6": [7.45, 6.61, 6.14], "Hf7": [3.9, 0.92, 6.34], "Hf8": [0.33, 4.53, 2.94], "Hf9": [9.49, 1.21, 7.01], "Hf10": [3.72, 2.42, 3.08], "Hf11": [0.78, 6.91, 5.06], "Hf12": [2.95, 10.09, 8.84], "Hf13": [5.0, 4.72, 8.55], "Hf14": [10.8, 7.06, 7.2], "Hf15": [3.25, 10.85, 0.73], "Hf16": [1.59, 2.28, 0.96], "Hf17": [5.7, 8.06, 9.37], "Hf18": [6.61, 2.56, 7.28], "Hf19": [8.45, 10.87, 1.61], "Hf20": [7.06, 6.31, 0.39], "La21": [6.86, 10.0, 6.96], "La22": [9.32, 9.34, 10.6], "La23": [10.02, 10.01, 4.84], "La24": [6.19, 8.54, 3.3], "La25": [4.07, 7.78, 6.28], "La26": [6.25, 0.02, 9.93], "La27": [6.33, 4.81, 3.33], "La28": [10.46, 1.84, 10.33], "La29": [0.29, 1.5, 4.88], "La30": [9.88, 6.97, 2.95], "La31": [3.67, 7.39, 0.85], "La32": [7.24, 1.2, 3.9], "La33": [8.31, 4.99, 9.38], "La34": [9.49, 2.85, 1.51], "La35": [5.47, 3.1, 11.91], "La36": [1.91, 6.31, 9.0], "La37": [11.8, 10.57, 1.74], "La38": [2.81, 10.19, 4.06], "La39": [11.21, 5.88, 11.34], "La40": [2.29, 2.3, 9.07], "O41": [7.58, 1.0, 8.11], "O42": [5.24, 6.16, 1.79], "O43": [2.29, 2.12, 6.02], "O44": [8.21, 2.67, 5.99], "O45": [6.75, 4.71, 7.19], "O46": [4.05, 3.92, 4.35], "O47": [6.97, 4.8, 12.55], "O48": [9.63, 3.07, 8.34], "O49": [9.87, 9.27, 2.55], "O50": [8.52, 11.35, 6.06], "O51": [7.59, 1.73, 12.24], "O52": [6.16, 7.61, 7.41], "O53": [1.59, 9.38, 1.24], "O54": [10.88, 2.55, 6.19], "O55": [3.54, 2.99, 1.12], "O56": [4.48, 3.05, 7.15], "O57": [9.78, 11.3, 12.07], "O58": [3.11, 10.34, 6.75], "O59": [7.2, 10.55, 3.19], "O60": [10.81, 5.15, 6.13], "O61": [11.02, 7.76, 5.17], "O62": [11.36, 5.74, 8.77], "O63": [7.73, 6.93, 2.14], "O64": [3.67, 7.91, 8.76], "O65": [8.89, 6.51, 7.61], "O66": [11.16, 8.19, 11.64], "O67": [5.08, 9.94, 8.79], "O68": [8.05, 8.41, 5.41], "O69": [10.08, 0.16, 8.59], "O70": [0.92, 4.24, 1.02], "O71": [11.79, 10.57, 10.49], "O72": [5.17, 9.45, 5.15], "O73": [1.14, 8.99, 9.14], "O74": [6.03, 5.98, 9.76], "O75": [3.68, 5.57, 7.15], "O76": [4.15, 9.44, 2.09], "O77": [1.37, 4.11, 7.54], "O78": [9.55, 0.65, 2.72], "O79": [3.93, 0.82, 4.26], "O80": [6.22, 3.16, 9.29], "O81": [11.11, 11.31, 6.64], "O82": [1.38, 11.53, 8.6], "O83": [5.44, 8.06, 11.37], "O84": [8.5, 6.93, 11.04], "O85": [0.31, 10.76, 4.24], "O86": [9.7, 4.05, 11.02], "O87": [10.61, 5.0, 1.75], "O88": [2.54, 0.59, 1.94], "O89": [2.93, 9.93, 10.95], "O90": [0.16, 6.55, 3.17], "O91": [1.44, 4.99, 4.81], "O92": [0.82, 7.02, 7.06], "O93": [1.57, 7.12, 11.24], "O94": [8.52, 5.58, 4.7], "O95": [7.6, 9.7, 0.21], "O96": [7.38, 9.25, 9.27], "O97": [3.92, 0.7, 8.39], "O98": [11.09, 3.34, 3.69], "O99": [11.78, 1.6, 0.8], "O100": [5.69, 2.5, 2.6], "O101": [1.88, 1.43, 11.23], "O102": [4.89, 11.77, 0.14], "O103": [10.6, 8.78, 8.16], "O104": [5.83, 6.6, 4.84], "O105": [2.37, 7.94, 4.63], "O106": [1.59, 2.78, 3.08], "O107": [3.48, 4.38, 9.75], "O108": [12.21, 2.99, 9.39], "O109": [5.9, 1.05, 6.05], "O110": [8.31, 3.3, 3.45], "Na111": [3.96, 6.5, 11.42]}}, "gap_in_hse06_ev": 5.4, "gap_in_r2scan_ev": 4.3, "levels": [{"charges": "+1/0", "above_valence_edge_in_hse06_ev": 4.42, "below_conduction_edge_in_hse06_ev": 0.98, "above_valence_edge_in_r2scan_ev": 3.58, "notes_on_hse06": ["Here a carrier lies mainly on the film's atoms beyond the defect's first neighbours at charge 0, in a trap that the film has anyway or that the defect made."]}], "states_in_hse06": [{"charge": "+1", "unpaired_electrons": 0, "lowest_of_the_charges_tried_at_fermi_levels": "below 4.42 eV", "formation_energy_in_r2scan_ev": -3.47, "correction_included_in_hse06_ev": 0.17, "bonds_of_the_added_Na": "O at 2.16, O at 2.30, O at 2.33, O at 2.38, O at 2.57 Å", "other_minima": [{"uncorrected_energy_over_this_in_hse06_ev": 0.18, "unpaired_electrons": 0}], "unpaired_electrons_tried_in_either_method": [0], "starts": {"HSE06": 2, "r²SCAN": 9}, "largest_force_ev_per_angstrom": 0.011, "relaxed_positions_of_atoms_that_moved_over_0.15_angstrom": {"La31": [3.81, 7.59, 0.83], "La35": [5.6, 3.0, 11.97], "O42": [5.09, 5.81, 1.41], "O47": [7.1, 4.71, 12.5], "O63": [7.58, 6.82, 2.12], "O93": [1.78, 7.12, 11.27], "Na111": [2.92, 5.18, 11.91]}}, {"charge": "0", "unpaired_electrons": 1, "carriers": "some trapped elsewhere in the film", "lowest_of_the_charges_tried_at_fermi_levels": "above 4.42 eV", "formation_energy_in_r2scan_ev": 0.1, "bonds_of_the_added_Na": "O at 2.16, O at 2.29, O at 2.31, O at 2.36, O at 2.59 Å", "atoms_with_most_spin": [{"atom": "Hf16", "spin": 0.23, "from_the_added_atom_angstrom": 3.1, "bonds": "O at 1.99, O at 2.08, O at 2.10, O at 2.12, O at 2.19, O at 2.23 Å"}], "unpaired_electrons_tried_in_either_method": [1], "starts": {"HSE06": 2, "r²SCAN": 15}, "largest_force_ev_per_angstrom": 0.01, "relaxed_positions_of_atoms_that_moved_over_0.15_angstrom": {"Hf20": [7.06, 6.18, 0.28], "La28": [10.62, 1.78, 10.29], "La31": [3.84, 7.59, 0.81], "O42": [5.11, 5.78, 1.39], "O47": [7.13, 4.68, 12.44], "O63": [7.58, 6.8, 2.1], "O70": [1.04, 4.33, 1.15], "O79": [3.78, 0.85, 4.31], "O82": [1.48, 11.4, 8.51], "O83": [5.57, 8.13, 11.35], "O86": [9.83, 3.97, 10.98], "O93": [1.8, 7.13, 11.3], "O108": [12.06, 2.19, 8.59], "Na111": [2.9, 5.18, 11.89]}}]}